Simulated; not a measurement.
{"formula": "La2NiRh3Si4", "space_group": "P-4m2", "property": "relaxed structure and formation energy", "method": {"name": "r²SCAN", "program": "dft", "known_error": "On magnetic metals in our tests, it missed measured formation enthalpies by 0.08 eV per atom and volumes by 2% on average. Its competing phases and elements may have used any of our builds. Put on one zero, their energies agreed within 0.13 meV per atom in nine of ten, but about one magnetic run in fifty ended in another state."}, "notes": ["A learned potential took the relaxation's first steps, and DFT finished it. No distortion of lower symmetry was looked for, except any that an order of spins or orbitals brings, so the crystal may be unstable against one.", "The hull is built from a list of measured and predicted phases of these elements, in the same method. Most of those were relaxed by a learned potential and then loosely by DFT, which in a few left the potential's cell as it was.", "In our tests the cohesive energies of 22 transition metals missed by 0.4 eV per atom on average, and a compound carries its elements' errors in proportion.", "The states at the Fermi level are averaged over about 0.1 eV.", "A label such as Rh1 counts that element's sites, in the structure's order.", "The formation energy is relative to double hcp La, ferromagnetic fcc Ni, fcc Rh and diamond Si.", "Our list of phases has no other structure of this formula, so none was compared."], "caution": "Some of these results are doubtful; see the notes after them.", "structure": {"cell": {"a": 4.194, "c": 9.855}, "sites": [["La", "2g", 0, 0.5, 0.2518], ["Ni", "1a", 0, 0, 0], ["Rh", "1b", 0.5, 0.5, 0], ["Rh", "2g", 0, 0.5, 0.6259], ["Si", "1c", 0.5, 0.5, 0.5], ["Si", "1d", 0, 0, 0.5], ["Si", "2g", 0, 0.5, 0.8772]], "relaxed_in": "r²SCAN", "before_relaxation": {"source": "a calculated one from the Alexandria database", "space_group": "P-4m2", "cell": {"a": 4.231, "c": 9.82}, "sites": [["La", "2g", 0, 0.5, 0.2524], ["Ni", "1a", 0, 0, 0], ["Rh", "1b", 0.5, 0.5, 0], ["Rh", "2g", 0, 0.5, 0.6265], ["Si", "1c", 0.5, 0.5, 0.5], ["Si", "1d", 0, 0, 0.5], ["Si", "2g", 0, 0.5, 0.8783]]}}, "values": {"formation_energy_eV_per_atom": -0.962, "energy_above_hull_meV_per_atom": 90, "cohesive_energy_eV_per_atom": 5.71, "band_gap_eV": 0.0, "states_at_fermi_level_per_eV_per_atom": 0.67, "unenhanced_sommerfeld_coefficient_mJ_per_K2_per_mol_of_atoms": 1.57, "density_g_per_cm3": 7.26, "volume_Å3_per_atom": 17.33, "magnetic_order": "antiferromagnetic", "kind_of_order_is_decided_in_this_method": false, "net_moment_μB_per_formula_unit": 0.0, "dimensions_of_bonding": 3, "is_polar": false, "nearest_neighbours_Å": {"Ni–Si": 2.42, "Rh–Si": 2.42, "La–Rh": 3.2}, "neighbours": {"La": "6 Rh (4 at 3.20 and 2 at 3.25 Å), 8 Si (4 at 3.22 and 4 at 3.23 Å) and 2 Ni at 3.25 Å [1 more Si at 3.69 Å]", "Ni": "4 Si at 2.42 Å, 4 Rh at 2.97 Å and 4 La at 3.25 Å", "Rh1": "4 Si at 2.42 Å, 4 Ni at 2.97 Å and 4 La at 3.25 Å", "Rh2": "5 Si (4 at 2.44 and 1 at 2.48 Å) and 4 La at 3.20 Å", "Si1 and Si2": "4 Rh at 2.44 Å, 4 Si at 2.97 Å and 4 La at 3.22 Å", "Si3": "2 Ni at 2.42 Å, 3 Rh (2 at 2.42 and 1 at 2.48 Å) and 4 La at 3.23 Å [1 more La at 3.69 Å]"}, "shortest_distances_of_other_pairs_Å": {"Rh–Rh": 3.87}, "lowest_mixture_of_other_formulas": [{"formula": "LaRh2Si2", "space_group": "I4/mmm", "share_of_atoms": 0.5, "formation_energy_eV_per_atom": -1.129, "structure_is_from": "the Materials Project"}, {"formula": "LaNiRhSi2", "space_group": "P4/nmm", "share_of_atoms": 0.5, "formation_energy_eV_per_atom": -0.976, "structure_is_by_analogy": true}], "energy_above_that_mixture_meV_per_atom": 90}, "notes_on_the_results": {"notes": ["The magnetic order is undecided, since the lowest states are too close to rank with confidence. Only some starts reach its moments, and DFT often gives such a metal moments that the real one lacks, so this one's may not be real."]}, "run_times": {"relaxation_and_ground_state": ["The learned potential PET-OMat, first guess at the structure, which DFT may not use (10 atoms): 8 s on 4 vCPUs (Intel Xeon).", "r²SCAN single point, 11 runs: from 8 s (10 atoms, 196 k-points, light settings) to 44 s (20 atoms, 98 k-points, spin-polarised, light settings) on 4 vCPUs (AMD EPYC), summing to 3.6 min.", "r²SCAN single point, 4 runs (20 atoms, spin-polarised): from 18 s (108 k-points, light settings) to 29 s (288 k-points) on 16 vCPUs (AMD EPYC), summing to 99 s.", "r²SCAN relaxation, 4 runs: from 11 s (10 atoms, 256 k-points, 5 steps) to 31 s (20 atoms, 128 k-points, spin-polarised, 4 steps) on 16 vCPUs (AMD EPYC), summing to 68 s.", "r²SCAN single point (20 atoms, 100 k-points, spin-polarised, light settings): 1.9 min on 4 vCPUs (AMD EPYC).", "r²SCAN single point with band energies (20 atoms, 288 k-points, bands at 96 k-points, spin-polarised): 51 s on 16 vCPUs (AMD EPYC).", "Together these used 81 vCPU-minutes."]}}